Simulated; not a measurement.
{"material": "amorphous Ca₀.₆La₀.₄O₁.₂ on Si", "family": "amorphous insulators on silicon, germanium and other cubic channels", "design": {"channel": "Si", "host": "Ca", "guest": "La", "share": 0.4, "nitrogen": 0}, "what": "one periodic stack of amorphous Ca₀.₆La₀.₄O₁.₂ and Si(001), with two interfaces", "formula": "Ca30La20O76Si88", "method": "A stack is periodic, with two abrupt interfaces on Si(001), and has no native oxide, interlayer, hydrogen or fixed charge. The insulator has just enough extra anions to take the electrons of the faces' cut bonds. The insulator was melted and quenched between the faces by the learned potential PET-MAD, with every mass set to 25 u, under restraints that keep the channel whole, its back bonds free of anions, the anions apart and the film unpolarised. Then r²SCAN relaxed it for up to about eight steps at one k-point, with the channel's inner planes held, and lined up the two sides by the potentials at their atoms. The insulator's edges are medians over 6 cells of the glass alone, which PET-MAD quenched and r²SCAN relaxed. They are from PBE0 with 1/ε∞ of exact exchange, in one snapshot of PET-MAD's zero-point and 300 K vibrations. The channel's edges are HSE06's at r²SCAN's lattice, with the valence edge raised as spin–orbit coupling raises r²SCAN's. The code is our DFT code, but for the channel's lattice and spin–orbit shift and the glass's ε∞, which are VASP's.", "check_against_measurements": {"summary": "This method failed its check, against internal photoemission from one group on 12 channels and photoemission from seven groups on silicon. Between channels, a change in the insulator's conduction edge over the channel's valence edge was 0.68 eV off (root mean square), where 0.5 was allowed and predicting no change gives 0.70. A change of insulator was 0.69 eV off for electrons, against 0.64, and 0.87 for holes, against 0.92. Without silica, both were about twice as far off as predicting no change. Against internal photoemission, the conduction edges of insulators other than silica lay 0.5 eV too low on silicon, on average, and 0.5 eV too high on germanium. Barriers for holes were 0.7 eV too high on average, and Al₂O₃'s and HfO₂'s on silicon 0.9 to 2.3 eV too high. Nine of the alloy channels weren't compared, SiGe among them. The channel's gap, which the barrier for electrons subtracts, is unchecked, as are the density, the permittivity and the bonds.", "properties": {}}, "caveats": ["The potential feels no long-range field, and it sets where the ions near the interface end up, and so the interface's dipole. Melting eight pairs again in r²SCAN moved their mean barriers by up to 0.7 eV, and the standard errors leave that out.", "A stack has a gap if r²SCAN gives it over 0.3 eV at its one k-point. The others are averaged in, and the mean is unsound if they are the majority.", "By our own rule, a cell is partly crystallised if its cations' strongest Bragg peak is over half a perfect crystal's. Glassy ones have 0.15 to 0.4 of it, and some lie between.", "The hybrid's gaps of these glasses can miss those of real films by about 2 eV either way. Silica's is 9.9 eV against a measured 8.9 (Afanas'ev and Stesmans, 2000)."], "this_stack": {"electron_barrier_ev": 1.219, "hole_barrier_ev": 2.344, "r2scan_gap_at_one_k_point_ev": 1.237}, "mean_of_all_stacks": {"electron_barrier_ev": 1.303, "hole_barrier_ev": 2.262, "percent_with_a_gap": 100.0}, "partly_crystallised": false, "strongest_bragg_peak_of_the_cations": 0.255, "mean_atom_of_the_channel_faces": {"bonds_to_insulator_anions": 2.0, "bonds_to_insulator_cations": 0.0, "bonds_along_the_face": 0.0, "share_with_under_four_bonds": 0.0}, "largest_force_left_ev_angstrom": 0.134, "quench_ps": 13.8, "structure_from_learned_potential": {"lattice_angstrom": [[10.88, 0.0, 0.0], [0.0, 10.88, 0.0], [0.0, 0.0, 33.98]], "sites_fractional": [["Si", 0.9691, 0.9887, 0.401], ["Si", 0.2757, 0.2791, 0.4012], ["Si", 0.0222, 0.5257, 0.4029], ["Si", 0.2324, 0.735, 0.4015], ["Si", 0.5167, 0.0214, 0.4034], ["Si", 0.7296, 0.2297, 0.3968], ["Si", 0.4859, 0.4813, 0.3963], ["Si", 0.7754, 0.7604, 0.403], ["Si", 0.1278, 0.3809, 0.3618], ["Si", 0.3761, 0.128, 0.3623], ["Si", 0.1235, 0.8811, 0.3629], ["Si", 0.3717, 0.6255, 0.3605], ["Si", 0.6233, 0.3713, 0.3575], ["Si", 0.8703, 0.1234, 0.3578], ["Si", 0.6241, 0.871, 0.365], ["Si", 0.8774, 0.6229, 0.3607], ["Si", 0.0018, 0.2524, 0.3212], ["Si", 0.2501, 0.0021, 0.3219], ["Si", 0.002, 0.7523, 0.321], ["Si", 0.2494, 0.5017, 0.3197], ["Si", 0.4975, 0.2468, 0.3191], ["Si", 0.7444, 0.9941, 0.3204], ["Si", 0.5005, 0.7512, 0.322], ["Si", 0.7513, 0.5002, 0.3203], ["Si", 0.125, 0.125, 0.2802], ["Si", 0.375, 0.375, 0.2802], ["Si", 0.125, 0.625, 0.2802], ["Si", 0.375, 0.875, 0.2802], ["Si", 0.625, 0.125, 0.2802], ["Si", 0.875, 0.375, 0.2802], ["Si", 0.625, 0.625, 0.2802], ["Si", 0.875, 0.875, 0.2802], ["Si", 0.0, 0.0, 0.2401], ["Si", 0.25, 0.25, 0.2401], ["Si", 0.0, 0.5, 0.2401], ["Si", 0.25, 0.75, 0.2401], ["Si", 0.5, 0.0, 0.2401], ["Si", 0.75, 0.25, 0.2401], ["Si", 0.5, 0.5, 0.2401], ["Si", 0.75, 0.75, 0.2401], ["Si", 0.125, 0.375, 0.2001], ["Si", 0.375, 0.125, 0.2001], ["Si", 0.125, 0.875, 0.2001], ["Si", 0.375, 0.625, 0.2001], ["Si", 0.625, 0.375, 0.2001], ["Si", 0.875, 0.125, 0.2001], ["Si", 0.625, 0.875, 0.2001], ["Si", 0.875, 0.625, 0.2001], ["Si", 0.0, 0.25, 0.1601], ["Si", 0.25, 0.0, 0.1601], ["Si", 0.0, 0.75, 0.1601], ["Si", 0.25, 0.5, 0.1601], ["Si", 0.5, 0.25, 0.1601], ["Si", 0.75, 0.0, 0.1601], ["Si", 0.5, 0.75, 0.1601], ["Si", 0.75, 0.5, 0.1601], ["Si", 0.125, 0.125, 0.1201], ["Si", 0.375, 0.375, 0.1201], ["Si", 0.125, 0.625, 0.1201], ["Si", 0.375, 0.875, 0.1201], ["Si", 0.625, 0.125, 0.1201], ["Si", 0.875, 0.375, 0.1201], ["Si", 0.625, 0.625, 0.1201], ["Si", 0.875, 0.875, 0.1201], ["Si", 0.001, 0.0004, 0.0783], ["Si", 0.2493, 0.2515, 0.08], ["Si", 0.9986, 0.5011, 0.0782], ["Si", 0.2502, 0.7501, 0.0786], ["Si", 0.5028, 0.9973, 0.0792], ["Si", 0.7523, 0.2492, 0.0782], ["Si", 0.5005, 0.4992, 0.0808], ["Si", 0.7509, 0.7488, 0.0802], ["Si", 0.1283, 0.379, 0.0383], ["Si", 0.3777, 0.1258, 0.0409], ["Si", 0.1261, 0.8731, 0.0368], ["Si", 0.3792, 0.6237, 0.0399], ["Si", 0.6241, 0.3767, 0.0399], ["Si", 0.8795, 0.1283, 0.0362], ["Si", 0.6303, 0.8723, 0.0388], ["Si", 0.8683, 0.6235, 0.0379], ["Si", 0.0296, 0.2372, 0.9965], ["Si", 0.241, 0.0211, 0.9995], ["Si", 0.9736, 0.767, 0.9983], ["Si", 0.274, 0.4843, 0.9984], ["Si", 0.4833, 0.2679, 0.0008], ["Si", 0.7707, 0.9802, 0.9979], ["Si", 0.5227, 0.727, 0.9997], ["Si", 0.7259, 0.5131, 0.9969], ["O", 0.5638, 0.9589, 0.53], ["O", 0.8801, 0.8688, 0.4112], ["O", 0.8024, 0.5153, 0.7823], ["O", 0.2943, 0.9852, 0.9562], ["O", 0.2353, 0.1737, 0.5833], ["La", 0.6814, 0.9907, 0.838], ["La", 0.4463, 0.0679, 0.5854], ["Ca", 0.7549, 0.48, 0.4604], ["O", 0.3023, 0.5445, 0.6051], ["O", 0.8074, 0.5474, 0.5281], ["O", 0.3753, 0.3723, 0.9895], ["O", 0.6351, 0.3101, 0.8032], ["Ca", 0.068, 0.4886, 0.5145], ["Ca", 0.9974, 0.9867, 0.8283], ["O", 0.2756, 0.4892, 0.7016], ["O", 0.2655, 0.4064, 0.5202], ["O", 0.5822, 0.9513, 0.7184], ["Ca", 0.6072, 0.4128, 0.6497], ["O", 0.1556, 0.9895, 0.7838], ["O", 0.6134, 0.3668, 0.4969], ["O", 0.6147, 0.5685, 0.7006], ["O", 0.2427, 0.5317, 0.9546], ["La", 0.95, 0.5121, 0.9139], ["O", 0.7165, 0.0265, 0.9565], ["La", 0.5672, 0.6805, 0.903], ["O", 0.6077, 0.0145, 0.6265], ["O", 0.8623, 0.3522, 0.8695], ["O", 0.482, 0.029, 0.8112], ["La", 0.2894, 0.9018, 0.6583], ["O", 0.7817, 0.4451, 0.9592], ["Ca", 0.9372, 0.066, 0.5171], ["Ca", 0.2578, 0.6176, 0.8366], ["Ca", 0.7391, 0.9724, 0.575], ["O", 0.1093, 0.5996, 0.792], ["Ca", 0.4843, 0.2178, 0.8384], ["O", 0.8177, 0.3874, 0.6179], ["O", 0.2954, 0.0975, 0.7021], ["Ca", 0.5205, 0.026, 0.9311], ["La", 0.1526, 0.5709, 0.6506], ["O", 0.4393, 0.7557, 0.653], ["La", 0.0428, 0.811, 0.4746], ["O", 0.081, 0.6275, 0.8778], ["Ca", 0.9525, 0.9203, 0.6471], ["O", 0.1331, 0.1252, 0.9872], ["Ca", 0.4175, 0.6464, 0.71], ["O", 0.268, 0.8014, 0.7121], ["Ca", 0.9982, 0.26, 0.4463], ["O", 0.336, 0.7711, 0.796], ["O", 0.8525, 0.0754, 0.7897], ["La", 0.2294, 0.7552, 0.9314], ["Ca", 0.6301, 0.8359, 0.6631], ["O", 0.0998, 0.6922, 0.5229], ["Ca", 0.1255, 0.8535, 0.5676], ["O", 0.0298, 0.2609, 0.5156], ["Ca", 0.1065, 0.4708, 0.7445], ["La", 0.4434, 0.4826, 0.4921], ["O", 0.5555, 0.5359, 0.4341], ["Ca", 0.401, 0.9475, 0.7562], ["O", 0.7834, 0.6119, 0.8822], ["O", 0.2089, 0.2332, 0.4408], ["O", 0.51, 0.4819, 0.8792], ["O", 0.1184, 0.8016, 0.6336], ["Ca", 0.7897, 0.938, 0.7417], ["La", 0.3779, 0.8681, 0.5003], ["O", 0.9788, 0.4738, 0.4459], ["O", 0.2729, 0.7865, 0.4439], ["La", 0.7957, 0.2162, 0.919], ["Ca", 0.8519, 0.2807, 0.7996], ["O", 0.6332, 0.1444, 0.881], ["Ca", 0.6476, 0.4216, 0.7487], ["O", 0.7914, 0.282, 0.4366], ["O", 0.4412, 0.1992, 0.5314], ["O", 0.4591, 0.2612, 0.6369], ["O", 0.8782, 0.8791, 0.9839], ["La", 0.6081, 0.1449, 0.491], ["Ca", 0.3606, 0.895, 0.8469], ["O", 0.7572, 0.1529, 0.5379], ["O", 0.9417, 0.0793, 0.8922], ["La", 0.0388, 0.2036, 0.6014], ["O", 0.9617, 0.0055, 0.5849], ["Ca", 0.9267, 0.8732, 0.9101], ["O", 0.0007, 0.2828, 0.952], ["O", 0.0116, 0.289, 0.746], ["O", 0.0135, 0.7153, 0.9553], ["O", 0.338, 0.8786, 0.5767], ["O", 0.4713, 0.991, 0.4477], ["La", 0.4583, 0.6795, 0.5893], ["Ca", 0.7217, 0.3571, 0.5541], ["La", 0.9026, 0.3307, 0.6807], ["O", 0.9939, 0.0473, 0.4442], ["O", 0.9926, 0.1146, 0.669], ["O", 0.4785, 0.684, 0.5156], ["O", 0.6239, 0.6216, 0.9819], ["Ca", 0.3989, 0.3696, 0.9198], ["O", 0.9206, 0.7899, 0.7661], ["Ca", 0.1484, 0.7855, 0.7648], ["O", 0.6878, 0.7612, 0.5857], ["La", 0.233, 0.1883, 0.51], ["La", 0.0977, 0.1032, 0.7335], ["O", 0.1488, 0.9175, 0.8878], ["La", 0.9169, 0.6621, 0.8222], ["Ca", 0.291, 0.2902, 0.6734], ["O", 0.866, 0.8747, 0.5111], ["O", 0.1635, 0.9626, 0.5091], ["O", 0.6964, 0.2905, 0.6982], ["Ca", 0.782, 0.5832, 0.5937], ["O", 0.5756, 0.4885, 0.5866], ["O", 0.7549, 0.6969, 0.4453], ["Ca", 0.5715, 0.1279, 0.6822], ["O", 0.9784, 0.5311, 0.6944], ["O", 0.4632, 0.7815, 0.9599], ["Ca", 0.69, 0.4528, 0.8477], ["O", 0.1128, 0.3532, 0.6434], ["La", 0.7043, 0.7457, 0.5136], ["Ca", 0.8319, 0.6506, 0.7222], ["O", 0.1183, 0.6382, 0.4142], ["O", 0.3192, 0.2118, 0.8852], ["O", 0.5571, 0.882, 0.8813], ["O", 0.5255, 0.2248, 0.9576], ["O", 0.8204, 0.8272, 0.6851], ["O", 0.3581, 0.7159, 0.8843], ["O", 0.6264, 0.1274, 0.4126], ["Ca", 0.3666, 0.3648, 0.5828], ["O", 0.8537, 0.8567, 0.8503], ["La", 0.1522, 0.1167, 0.9115], ["O", 0.382, 0.3821, 0.4158]]}, "structure_after_r2scan": {"lattice_angstrom": [[10.88, 0.0, 0.0], [0.0, 10.88, 0.0], [0.0, 0.0, 33.98]], "sites_fractional": [["Si", 0.9682, 0.989, 0.4006], ["Si", 0.275, 0.2814, 0.4007], ["Si", 0.0214, 0.5258, 0.4025], ["Si", 0.2309, 0.735, 0.4012], ["Si", 0.5159, 0.023, 0.403], ["Si", 0.7292, 0.2297, 0.397], ["Si", 0.4865, 0.4824, 0.3953], ["Si", 0.7758, 0.7605, 0.4029], ["Si", 0.1274, 0.3818, 0.3614], ["Si", 0.3752, 0.1289, 0.3623], ["Si", 0.1231, 0.8816, 0.363], ["Si", 0.3715, 0.6272, 0.3604], ["Si", 0.6237, 0.3712, 0.3573], ["Si", 0.8701, 0.1242, 0.3576], ["Si", 0.6232, 0.8711, 0.3656], ["Si", 0.8766, 0.6236, 0.3607], ["Si", 0.002, 0.2525, 0.3209], ["Si", 0.2501, 0.0021, 0.3217], ["Si", 0.0021, 0.7523, 0.3209], ["Si", 0.2499, 0.5026, 0.3195], ["Si", 0.4975, 0.2464, 0.319], ["Si", 0.7439, 0.9936, 0.3205], ["Si", 0.5008, 0.7518, 0.3216], ["Si", 0.7514, 0.5001, 0.3201], ["Si", 0.125, 0.125, 0.2802], ["Si", 0.375, 0.375, 0.2802], ["Si", 0.125, 0.625, 0.2802], ["Si", 0.375, 0.875, 0.2802], ["Si", 0.625, 0.125, 0.2802], ["Si", 0.875, 0.375, 0.2802], ["Si", 0.625, 0.625, 0.2802], ["Si", 0.875, 0.875, 0.2802], ["Si", 0.0, 0.0, 0.2401], ["Si", 0.25, 0.25, 0.2401], ["Si", 0.0, 0.5, 0.2401], ["Si", 0.25, 0.75, 0.2401], ["Si", 0.5, 0.0, 0.2401], ["Si", 0.75, 0.25, 0.2401], ["Si", 0.5, 0.5, 0.2401], ["Si", 0.75, 0.75, 0.2401], ["Si", 0.125, 0.375, 0.2001], ["Si", 0.375, 0.125, 0.2001], ["Si", 0.125, 0.875, 0.2001], ["Si", 0.375, 0.625, 0.2001], ["Si", 0.625, 0.375, 0.2001], ["Si", 0.875, 0.125, 0.2001], ["Si", 0.625, 0.875, 0.2001], ["Si", 0.875, 0.625, 0.2001], ["Si", 0.0, 0.25, 0.1601], ["Si", 0.25, 0.0, 0.1601], ["Si", 0.0, 0.75, 0.1601], ["Si", 0.25, 0.5, 0.1601], ["Si", 0.5, 0.25, 0.1601], ["Si", 0.75, 0.0, 0.1601], ["Si", 0.5, 0.75, 0.1601], ["Si", 0.75, 0.5, 0.1601], ["Si", 0.125, 0.125, 0.1201], ["Si", 0.375, 0.375, 0.1201], ["Si", 0.125, 0.625, 0.1201], ["Si", 0.375, 0.875, 0.1201], ["Si", 0.625, 0.125, 0.1201], ["Si", 0.875, 0.375, 0.1201], ["Si", 0.625, 0.625, 0.1201], ["Si", 0.875, 0.875, 0.1201], ["Si", 0.0009, 0.0004, 0.0789], ["Si", 0.2485, 0.2521, 0.0804], ["Si", 0.9987, 0.5008, 0.0787], ["Si", 0.25, 0.7499, 0.0793], ["Si", 0.5031, 0.997, 0.0798], ["Si", 0.7525, 0.2485, 0.0787], ["Si", 0.5009, 0.4979, 0.081], ["Si", 0.7512, 0.7485, 0.0806], ["Si", 0.1256, 0.3777, 0.0384], ["Si", 0.3775, 0.1255, 0.0422], ["Si", 0.1252, 0.8728, 0.038], ["Si", 0.3771, 0.6226, 0.0409], ["Si", 0.6242, 0.3738, 0.0402], ["Si", 0.8786, 0.1263, 0.037], ["Si", 0.6302, 0.8725, 0.0397], ["Si", 0.8689, 0.623, 0.0387], ["Si", 0.0268, 0.2337, 0.9972], ["Si", 0.2399, 0.0217, 0.0017], ["Si", 0.9737, 0.7667, 0.9994], ["Si", 0.2728, 0.482, 0.9995], ["Si", 0.4816, 0.2656, 0.0015], ["Si", 0.7719, 0.9783, 0.9988], ["Si", 0.5223, 0.7261, 0.002], ["Si", 0.7253, 0.513, 0.9986], ["O", 0.5645, 0.9564, 0.5293], ["O", 0.8794, 0.8698, 0.4118], ["O", 0.7838, 0.51, 0.7806], ["O", 0.2954, 0.9831, 0.9591], ["O", 0.2294, 0.1818, 0.584], ["La", 0.6713, 0.9781, 0.8374], ["La", 0.4389, 0.0681, 0.5858], ["Ca", 0.7529, 0.4796, 0.4602], ["O", 0.2986, 0.5322, 0.6085], ["O", 0.8017, 0.5476, 0.5286], ["O", 0.3754, 0.3718, 0.9911], ["O", 0.6184, 0.3064, 0.8024], ["Ca", 0.0684, 0.4898, 0.513], ["Ca", 0.9814, 0.9909, 0.8241], ["O", 0.2605, 0.4808, 0.7005], ["O", 0.2639, 0.4094, 0.5186], ["O", 0.5769, 0.9431, 0.7188], ["Ca", 0.6042, 0.4036, 0.6479], ["O", 0.133, 0.9887, 0.7776], ["O", 0.6083, 0.3662, 0.4962], ["O", 0.6052, 0.5599, 0.6983], ["O", 0.2419, 0.5283, 0.9555], ["La", 0.937, 0.5105, 0.9132], ["O", 0.715, 0.0291, 0.9584], ["La", 0.5643, 0.6698, 0.9049], ["O", 0.5964, 0.0128, 0.627], ["O", 0.8554, 0.3496, 0.8682], ["O", 0.4687, 0.02, 0.8128], ["La", 0.2854, 0.8959, 0.658], ["O", 0.7799, 0.4484, 0.9602], ["Ca", 0.9329, 0.0644, 0.5161], ["Ca", 0.2297, 0.6255, 0.8393], ["Ca", 0.7325, 0.973, 0.5755], ["O", 0.094, 0.5988, 0.7912], ["Ca", 0.4767, 0.2095, 0.8392], ["O", 0.8075, 0.3834, 0.6172], ["O", 0.3085, 0.1007, 0.696], ["Ca", 0.5228, 0.0189, 0.9326], ["La", 0.137, 0.5667, 0.6502], ["O", 0.4349, 0.7518, 0.6514], ["La", 0.0411, 0.8113, 0.4741], ["O", 0.0501, 0.6412, 0.8763], ["Ca", 0.9497, 0.9176, 0.6471], ["O", 0.1331, 0.1248, 0.9885], ["Ca", 0.4087, 0.6335, 0.7049], ["O", 0.2684, 0.7959, 0.7127], ["Ca", 0.9972, 0.2598, 0.4454], ["O", 0.3131, 0.7751, 0.7995], ["O", 0.8265, 0.0717, 0.7911], ["La", 0.24, 0.7558, 0.9375], ["Ca", 0.6234, 0.8346, 0.6616], ["O", 0.0977, 0.6922, 0.5225], ["Ca", 0.1197, 0.8536, 0.5673], ["O", 0.0268, 0.2608, 0.5168], ["Ca", 0.0935, 0.4682, 0.7443], ["La", 0.4399, 0.4843, 0.4895], ["O", 0.5573, 0.5377, 0.4328], ["Ca", 0.3982, 0.9307, 0.7581], ["O", 0.7709, 0.6074, 0.8818], ["O", 0.2082, 0.2363, 0.4405], ["O", 0.5122, 0.4729, 0.8827], ["O", 0.1123, 0.7942, 0.6333], ["Ca", 0.7868, 0.9425, 0.7381], ["La", 0.3759, 0.87, 0.4999], ["O", 0.9778, 0.4734, 0.4456], ["O", 0.2714, 0.7848, 0.444], ["La", 0.7984, 0.2047, 0.9164], ["Ca", 0.8358, 0.2765, 0.7974], ["O", 0.6286, 0.1338, 0.8809], ["Ca", 0.6301, 0.4155, 0.7476], ["O", 0.7905, 0.2809, 0.4371], ["O", 0.4361, 0.1946, 0.5304], ["O", 0.4571, 0.2585, 0.6329], ["O", 0.8777, 0.8766, 0.9844], ["La", 0.6055, 0.1437, 0.4909], ["Ca", 0.3555, 0.8873, 0.8515], ["O", 0.7549, 0.1527, 0.5379], ["O", 0.9471, 0.0706, 0.8906], ["La", 0.0263, 0.2088, 0.5971], ["O", 0.9572, 0.0067, 0.5855], ["Ca", 0.9482, 0.8514, 0.9048], ["O", 0.9949, 0.2755, 0.9525], ["O", 0.9976, 0.2868, 0.7469], ["O", 0.0194, 0.7129, 0.9573], ["O", 0.3315, 0.8773, 0.5765], ["O", 0.4696, 0.9936, 0.4473], ["La", 0.4498, 0.6752, 0.5882], ["Ca", 0.7171, 0.3578, 0.5531], ["La", 0.8908, 0.3219, 0.6815], ["O", 0.9931, 0.0478, 0.444], ["O", 0.9839, 0.106, 0.6734], ["O", 0.4736, 0.6849, 0.5148], ["O", 0.6225, 0.6207, 0.9844], ["Ca", 0.3934, 0.3654, 0.9208], ["O", 0.904, 0.7873, 0.7637], ["Ca", 0.1356, 0.7834, 0.763], ["O", 0.6791, 0.7591, 0.5859], ["La", 0.2292, 0.1888, 0.5097], ["La", 0.1111, 0.1171, 0.7298], ["O", 0.1602, 0.909, 0.8908], ["La", 0.8992, 0.658, 0.8195], ["Ca", 0.2819, 0.2912, 0.6648], ["O", 0.8656, 0.8731, 0.5122], ["O", 0.1585, 0.9643, 0.5095], ["O", 0.683, 0.2827, 0.6982], ["Ca", 0.7729, 0.5818, 0.5944], ["O", 0.5687, 0.4862, 0.5848], ["O", 0.7583, 0.6965, 0.4456], ["Ca", 0.5484, 0.123, 0.6838], ["O", 0.9659, 0.5258, 0.6943], ["O", 0.4627, 0.7807, 0.9621], ["Ca", 0.6808, 0.4463, 0.8469], ["O", 0.0901, 0.3473, 0.6429], ["La", 0.7018, 0.7454, 0.5139], ["Ca", 0.8168, 0.647, 0.7201], ["O", 0.1179, 0.6377, 0.4145], ["O", 0.3094, 0.2143, 0.8842], ["O", 0.5506, 0.8717, 0.883], ["O", 0.5178, 0.2198, 0.9581], ["O", 0.813, 0.8216, 0.6821], ["O", 0.3499, 0.7019, 0.8873], ["O", 0.6263, 0.1275, 0.4127], ["Ca", 0.3732, 0.3659, 0.5794], ["O", 0.8515, 0.8526, 0.8482], ["La", 0.1515, 0.1101, 0.9119], ["O", 0.3815, 0.3845, 0.4152]]}, "definitions": "The barrier for holes is the channel's valence edge less the insulator's, and that for electrons is the insulator's conduction edge less the channel's. By our own rule, the glass's valence edge passes over one filled level for every 20 anions, which in oxides usually puts it 0.2 to 0.7 eV under the highest, and with nitrogen can put it further. Its conduction edge passes over up to as many empty levels that are spread over fewer than ten atoms.", "run_times": ["r²SCAN and HSE06 on the channel's crystal in our DFT code (8 atoms): 26 s on 16 vCPUs (Intel Xeon).", "melt, quench and vibrations of the glass with PET-MAD, 6 runs (99 atoms): 1,885 to 1,964 s each on 4 vCPUs (AMD EPYC).", "r²SCAN relaxation of the glass in our DFT code, 6 runs (99 atoms): 185 to 927 s each on 16 vCPUs (AMD EPYC, Intel Xeon).", "levels of the glass in our DFT code, once with HSE06 and twice with dielectric-dependent PBE0, 6 runs (99 atoms): 221 to 698 s each on 16 vCPUs (AMD EPYC).", "melt and quench of the insulator on the channel with PET-MAD, 10 runs (214 atoms): 634 to 1,375 s each on 16 vCPUs (AMD EPYC, Intel Xeon).", "r²SCAN relaxation of the stack in our DFT code, 10 runs (214 atoms): 192 to 502 s each on 16 vCPUs (AMD EPYC, Intel Xeon)."]}